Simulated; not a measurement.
{"formula": "Tl4MnCl6", "space_group": "P4/mnc", "property": "orbital make-up of the electronic states", "method": {"name": "r²SCAN+U+rVV10 (U = 1.7 eV on Mn), with Löwdin's projections of the states", "program": "our DFT code", "known_error": "In our tests on eleven compounds of Cr to Ni, VASP's U, which acts on other orbitals than our DFT code's, gave the d states 1 to 9 points more of the valence edge, in one made the lowest empty state another band's, and moved the d states' centre up by up to 0.4 eV and the anion's p down by up to 0.6 in the five where those were compared, while another choice of orbitals often changes a share by 10 to 60% of itself."}, "notes": ["Our DFT code projects the states on free atoms' orbitals, made orthogonal by Löwdin's method, and our own script averages over energy, so counts and shares are approximate.", "A shell's centre is the mean energy of the middle 80% of its filled states, over all its element's atoms, and its marks are the means around their 10% and 90% points. Its count includes its share of the bonds, so a formally empty shell has one too.", "Energies are from the valence-band top, and states are counted down to −12 eV, or −17 for Tl 6s, Tl 6p and Cl 3p. A shell may have gaps between its marks, so its centre is a mean and needn't be a level. Weight in a distant band can pull a mark far out, and the centre too.", "The U lowers the filled states of the shell that it acts on and raises the empty ones, so these figures depend on its size.", "The shares of the highest filled and the lowest empty state are means over any states that are degenerate with them. Those within 0.3 eV can differ, since a flatter band nearby can outweigh that state.", "The rest of the states lies in shells that aren't named, such as most elements' outer s, or in no orbital, as between the atoms. Most metals' empty p shells aren't projected on, so their neighbours' counts and shares take in part of that weight.", "These states are calculated without spin–orbit coupling, which would split Tl 6p.", "The remaining notes are on the crystal's structure and ground state.", "In our tests on five chlorides and bromides, the gap in r²SCAN with a U was up to 1.5 eV too narrow.", "With spin–orbit coupling a gap in r²SCAN+U+rVV10 is usually too narrow, so it needn't be nearer the real one than the gap without.", "r²SCAN+U+rVV10 can choose the wrong magnetic order, or give one to a crystal that really has none."], "caution": "The crystal's structure or ground state is in some doubt; see the notes after the results.", "values": {"filled_shells": {"Tl 6s": {"electrons_per_atom": 1.9, "centre_eV": -3.24, "lower_mark_eV": -5.1, "upper_mark_eV": -0.4}, "Tl 6p": {"electrons_per_atom": 0.8, "centre_eV": null, "lower_mark_eV": null, "upper_mark_eV": -1.3}, "Mn 3d": {"electrons_per_atom": 5.2, "centre_eV": -2.8, "lower_mark_eV": -3.9, "upper_mark_eV": -0.6}, "Cl 3p": {"electrons_per_atom": 5.5, "centre_eV": -2.1, "lower_mark_eV": -4.0, "upper_mark_eV": -0.7}}, "shares_within_0.3_eV_of_the_valence_band_top_percent": {"Cl 3p": 61, "Tl 6s": 19, "Mn 3d": 18, "Tl 6p": 1, "the rest": 1}, "shares_within_0.3_eV_of_the_conduction_band_bottom_percent": {"Tl 6p": 74, "Tl 6s": 8, "Cl 3p": 5, "Mn 3d": 1, "the rest": 11}, "shares_of_the_highest_filled_state_percent": {"Cl 3p": 65, "Mn 3d": 30, "Tl 6s": 3, "the rest": 1}, "shares_of_the_lowest_empty_state_percent": {"Tl 6p": 75, "Tl 6s": 9, "Cl 3p": 3, "Mn 3d": 1, "the rest": 12}}, "structure": {"cell": {"a": 8.259, "c": 8.934}, "sites": [["Tl", "8g", 0.1484, 0.6484, 0.25], ["Mn", "2a", 0, 0, 0], ["Cl", "4e", 0, 0, 0.2789], ["Cl", "8h", 0.1328, 0.2871, 0]], "relaxed_in": "r²SCAN+U+rVV10 (U = 1.7 eV on Mn)", "starting_structure": "a calculated one from the Alexandria database"}, "ground_state": {"method": "r²SCAN+U+rVV10", "program": "our DFT code", "energy_above_hull_meV_per_atom": 9, "magnetic_order": "antiferromagnetic", "kind_of_order_is_decided_in_this_method": false}, "notes_on_the_results": {"notes": ["Part of Tl 6p lies far down, among the s bands, which pull its lower mark down to −14.5 eV, and can pull its centre too, which comes out at −4.84 eV, so neither is given as a value.", "The remaining notes are on the crystal's structure and ground state.", "The magnetic order is undecided, since the lowest states are too close to rank with confidence. The spins lie 7.4 Å or more apart and hardly couple, so they would be paramagnetic at all but the lowest temperatures.", "The gap depends on the order: in r²SCAN+U+rVV10 and on the same k-points, another state, with a net moment of 5.0 μB per formula unit, has a gap that is 0.05 eV narrower."]}, "run_times": {"this_property": ["Our DFT code, r²SCAN+U+rVV10 single point with density of states (22 atoms, 3×3×3 k-mesh, 7×7×7 k-mesh for the density of states, spin-polarised): 54 s on 16 vCPUs (AMD EPYC)."]}}